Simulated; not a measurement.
{"series": "The Lu–Te system: Hall coefficients", "what_changes": "the structure, and the share of Te where the formulas differ", "about": "These values are gathered from the members' own records, and the series may have further members that aren't given here. A pair of members is compared in the methods that have both. The methods disagree on it if two put it in opposite orders, each by more than any stated margin, and it's otherwise too close to tell if one is within that margin. Signs are counted likewise. A percentage is null where the mean size is within the margin. Agreement between methods doesn't show that they're right.", "quantities": [{"quantity": "the mean weak-field Hall coefficient at 295 K, for equal mean free paths, in 1e-10 m³/C", "methods_and_checks": ["Plane-wave PAW DFT, on perfect crystals at zero pressure, some of which may really be disordered, or stable only at another pressure or temperature. The main method is r²SCAN. Every method takes the main one's 0 K lattice. The transport is semiclassical, and the scattering isn't calculated: all states are assumed to have equal paths. The mean is a third of the Hall tensor's trace, and is negative for electrons. Our Hall coefficients missed their lab check, which was fixed beforehand for equal paths. In 15 nonmagnetic compounds at room temperature, two of them silicides and none an aluminide, the main method's differed from the measured ones by a median 59%, with one sign wrong, and 5 of 14 elements' signs were wrong too. For equal times the compounds' differed by 57%, with no sign wrong. With the phonons' own scattering they differed by 39%, with no sign wrong, in the 14 that gave a value. Most of the measurements are of films or were read off figures, and three doubtful ones were left out. Other studies of three of our worst misses, which we looked for only afterwards, differ from those used by up to tenfold and lie nearer to ours, so these figures may overstate our errors up to twofold."], "members": [{"member": "Lu8Te (P-62m)", "note": "In HSE06 the program warned of a possible lower state, with a gap or unpaired spins, though true metals can get that warning too. None was searched for. For a field along at least one axis, the Hall coefficient's sign depends on the scattering. In r²SCAN its ρλ differs 4.3-fold between directions, so a polycrystal's Hall coefficient can lie far from this mean. In r²SCAN with spin–orbit coupling the Hall tensor's terms change sharply with energy, which our row of energies may not resolve, so at 295 K it may be 10% off or more.", "r²SCAN": -2.19, "PBEsol": -2.71, "LAK": -1.74, "HSE06": -1.89, "r²SCAN with spin–orbit coupling": -3.07}, {"member": "Lu7Te (Cmcm)", "note": "In r²SCAN the search couldn't confirm that it has no lower, magnetic state. In HSE06 the program warned of a possible lower state, with a gap or unpaired spins, though true metals can get that warning too. None was searched for. In r²SCAN its ρλ differs 4.9-fold between directions, so a polycrystal's Hall coefficient can lie far from this mean.", "r²SCAN": -8.87, "PBEsol": -10.1, "LAK": -2.93, "HSE06": -2.97, "r²SCAN with spin–orbit coupling": -7.63}, {"member": "LuTe (Fm-3m)", "note": "Dispersion may matter to its structure, and was left out, so any weakly bound layers or chains may lie too far apart. Its lattice has imaginary harmonic phonons at 295 K in r²SCAN, PBEsol and RPBE, of up to 4.8i meV. Whether the real crystal keeps this structure wasn't calculated. In r²SCAN, PBEsol and RPBE the program warned that its phonons hadn't converged with their meshes.", "r²SCAN": -2.69, "PBEsol": -2.58, "LAK": -2.7, "HSE06": -2.61, "r²SCAN with spin–orbit coupling": -2.53}, {"member": "LuTe3 (Cmcm)", "note": "Dispersion may matter to its structure, and was left out, so any weakly bound layers or chains may lie too far apart. In HSE06 the program warned of a possible lower state, with a gap or unpaired spins, though true metals can get that warning too. None was searched for. In r²SCAN its ρλ differs 240-fold between directions, so a polycrystal's Hall coefficient can lie far from this mean. In r²SCAN, PBEsol, LAK, HSE06 and r²SCAN with spin–orbit coupling it conducts so poorly in some direction that the Hall components with the current or the Hall voltage along it, and so their mean, may be numerically unsure.", "r²SCAN": -3.18, "PBEsol": -2.76, "LAK": -3.38, "HSE06": -3.23, "r²SCAN with spin–orbit coupling": -5.05}], "agreement": {"margin": 0.05, "all methods": {"on_each_member's_sign": {"agree": 4, "disagree": 0}, "on_each_pair's_order": {"agree": 3, "disagree": 2, "too_close_to_tell": 1}}, "PBEsol against r²SCAN": {"on_each_member's_sign": {"agree": 4, "disagree": 0}, "on_each_pair's_order": {"agree": 4, "disagree": 1, "too_close_to_tell": 1}, "mean_difference": -0.305, "mean_absolute_difference_as_percent_of_the_mean_size": 13.5, "mean_absolute_difference_in_changes_between_members_as_percent_of_their_mean_size": 27.2}, "LAK against r²SCAN": {"on_each_member's_sign": {"agree": 4, "disagree": 0}, "on_each_pair's_order": {"agree": 5, "disagree": 1}, "mean_difference": 1.54, "mean_absolute_difference_as_percent_of_the_mean_size": 39.0, "mean_absolute_difference_in_changes_between_members_as_percent_of_their_mean_size": 92.0}, "HSE06 against r²SCAN": {"on_each_member's_sign": {"agree": 4, "disagree": 0}, "on_each_pair's_order": {"agree": 5, "disagree": 1}, "mean_difference": 1.56, "mean_absolute_difference_as_percent_of_the_mean_size": 37.4, "mean_absolute_difference_in_changes_between_members_as_percent_of_their_mean_size": 88.0}, "r²SCAN with spin–orbit coupling against r²SCAN": {"on_each_member's_sign": {"agree": 4, "disagree": 0}, "on_each_pair's_order": {"agree": 5, "disagree": 1}, "mean_difference": -0.338, "mean_absolute_difference_as_percent_of_the_mean_size": 24.5, "mean_absolute_difference_in_changes_between_members_as_percent_of_their_mean_size": 50.5}}}, {"quantity": "the mean weak-field Hall coefficient at 295 K, for equal relaxation times, in 1e-10 m³/C", "methods_and_checks": ["Plane-wave PAW DFT, on perfect crystals at zero pressure, some of which may really be disordered, or stable only at another pressure or temperature. The main method is r²SCAN. Every method takes the main one's 0 K lattice. The transport is semiclassical, and the scattering isn't calculated: all states are assumed to have equal times. The mean is a third of the Hall tensor's trace, and is negative for electrons. Our Hall coefficients missed their lab check, which was fixed beforehand for equal paths. In 15 nonmagnetic compounds at room temperature, two of them silicides and none an aluminide, the main method's differed from the measured ones by a median 59%, with one sign wrong, and 5 of 14 elements' signs were wrong too. For equal times the compounds' differed by 57%, with no sign wrong. With the phonons' own scattering they differed by 39%, with no sign wrong, in the 14 that gave a value. Most of the measurements are of films or were read off figures, and three doubtful ones were left out. Other studies of three of our worst misses, which we looked for only afterwards, differ from those used by up to tenfold and lie nearer to ours, so these figures may overstate our errors up to twofold."], "members": [{"member": "Lu8Te (P-62m)", "note": "In HSE06 the program warned of a possible lower state, with a gap or unpaired spins, though true metals can get that warning too. None was searched for. For a field along at least one axis, the Hall coefficient's sign depends on the scattering. In r²SCAN its ρλ differs 4.3-fold between directions, so a polycrystal's Hall coefficient can lie far from this mean. In r²SCAN with spin–orbit coupling the Hall tensor's terms change sharply with energy, which our row of energies may not resolve, so at 295 K it may be 10% off or more.", "r²SCAN": -16.0, "PBEsol": -14.9, "LAK": -16.9, "HSE06": -16.3, "r²SCAN with spin–orbit coupling": -19.3}, {"member": "Lu7Te (Cmcm)", "note": "In r²SCAN the search couldn't confirm that it has no lower, magnetic state. In HSE06 the program warned of a possible lower state, with a gap or unpaired spins, though true metals can get that warning too. None was searched for. In r²SCAN its ρλ differs 4.9-fold between directions, so a polycrystal's Hall coefficient can lie far from this mean.", "r²SCAN": -9.78, "PBEsol": -10.6, "LAK": -6.6, "HSE06": -7.01, "r²SCAN with spin–orbit coupling": -9.2}, {"member": "LuTe (Fm-3m)", "note": "Dispersion may matter to its structure, and was left out, so any weakly bound layers or chains may lie too far apart. Its lattice has imaginary harmonic phonons at 295 K in r²SCAN, PBEsol and RPBE, of up to 4.8i meV. Whether the real crystal keeps this structure wasn't calculated. In r²SCAN, PBEsol and RPBE the program warned that its phonons hadn't converged with their meshes.", "r²SCAN": -2.45, "PBEsol": -2.27, "LAK": -2.44, "HSE06": -2.35, "r²SCAN with spin–orbit coupling": -2.44}, {"member": "LuTe3 (Cmcm)", "note": "Dispersion may matter to its structure, and was left out, so any weakly bound layers or chains may lie too far apart. In HSE06 the program warned of a possible lower state, with a gap or unpaired spins, though true metals can get that warning too. None was searched for. In r²SCAN its ρλ differs 240-fold between directions, so a polycrystal's Hall coefficient can lie far from this mean. In r²SCAN, PBEsol, LAK, HSE06 and r²SCAN with spin–orbit coupling it conducts so poorly in some direction that the Hall components with the current or the Hall voltage along it, and so their mean, may be numerically unsure.", "r²SCAN": -3.23, "PBEsol": -3.14, "LAK": -4.16, "HSE06": -3.99, "r²SCAN with spin–orbit coupling": -7.15}], "agreement": {"margin": 0.05, "all methods": {"on_each_member's_sign": {"agree": 4, "disagree": 0}, "on_each_pair's_order": {"agree": 6, "disagree": 0}}, "PBEsol against r²SCAN": {"on_each_member's_sign": {"agree": 4, "disagree": 0}, "on_each_pair's_order": {"agree": 6, "disagree": 0}, "mean_difference": 0.137, "mean_absolute_difference_as_percent_of_the_mean_size": 7.0, "mean_absolute_difference_in_changes_between_members_as_percent_of_their_mean_size": 12.4}, "LAK against r²SCAN": {"on_each_member's_sign": {"agree": 4, "disagree": 0}, "on_each_pair's_order": {"agree": 6, "disagree": 0}, "mean_difference": 0.34, "mean_absolute_difference_as_percent_of_the_mean_size": 16.0, "mean_absolute_difference_in_changes_between_members_as_percent_of_their_mean_size": 28.1}, "HSE06 against r²SCAN": {"on_each_member's_sign": {"agree": 4, "disagree": 0}, "on_each_pair's_order": {"agree": 6, "disagree": 0}, "mean_difference": 0.452, "mean_absolute_difference_as_percent_of_the_mean_size": 12.5, "mean_absolute_difference_in_changes_between_members_as_percent_of_their_mean_size": 23.3}, "r²SCAN with spin–orbit coupling against r²SCAN": {"on_each_member's_sign": {"agree": 4, "disagree": 0}, "on_each_pair's_order": {"agree": 6, "disagree": 0}, "mean_difference": -1.66, "mean_absolute_difference_as_percent_of_the_mean_size": 24.8, "mean_absolute_difference_in_changes_between_members_as_percent_of_their_mean_size": 35.6}}}, {"quantity": "the transverse magnetoresistance at 295 K, in 10 T and for a path of 10 nm, in %", "methods_and_checks": ["Plane-wave PAW DFT, on perfect crystals at zero pressure, some of which may really be disordered, or stable only at another pressure or temperature. The main method is r²SCAN. Every method takes the main one's 0 K lattice. The transport is semiclassical, and the scattering isn't calculated: all states are assumed to have equal paths. It's a mean over three axes at right angles, and has no lab check."], "members": [{"member": "Lu8Te (P-62m)", "note": "In HSE06 the program warned of a possible lower state, with a gap or unpaired spins, though true metals can get that warning too. None was searched for.", "r²SCAN": 1.9, "PBEsol": 1.5, "LAK": 2.1, "HSE06": 1.8, "r²SCAN with spin–orbit coupling": 1.8}, {"member": "Lu7Te (Cmcm)", "note": "In r²SCAN the search couldn't confirm that it has no lower, magnetic state. In HSE06 the program warned of a possible lower state, with a gap or unpaired spins, though true metals can get that warning too. None was searched for.", "r²SCAN": 1.7, "PBEsol": 2.1, "LAK": 2.0, "HSE06": 2.0, "r²SCAN with spin–orbit coupling": 3.2}, {"member": "LuTe (Fm-3m)", "note": "Dispersion may matter to its structure, and was left out, so any weakly bound layers or chains may lie too far apart. Its lattice has imaginary harmonic phonons at 295 K in r²SCAN, PBEsol and RPBE, of up to 4.8i meV. Whether the real crystal keeps this structure wasn't calculated. In r²SCAN, PBEsol and RPBE the program warned that its phonons hadn't converged with their meshes.", "r²SCAN": 0.81, "PBEsol": 0.86, "LAK": 0.8, "HSE06": 0.82, "r²SCAN with spin–orbit coupling": 0.54}, {"member": "LuTe3 (Cmcm)", "note": "Dispersion may matter to its structure, and was left out, so any weakly bound layers or chains may lie too far apart. In HSE06 the program warned of a possible lower state, with a gap or unpaired spins, though true metals can get that warning too. None was searched for.", "r²SCAN": 1.5, "PBEsol": 1.4, "LAK": 1.8, "HSE06": 1.8, "r²SCAN with spin–orbit coupling": 1.1}], "agreement": {"margin": 0.01, "all methods": {"on_each_member's_sign": {"agree": 4, "disagree": 0}, "on_each_pair's_order": {"agree": 4, "disagree": 1, "too_close_to_tell": 1}}, "PBEsol against r²SCAN": {"on_each_member's_sign": {"agree": 4, "disagree": 0}, "on_each_pair's_order": {"agree": 5, "disagree": 1}, "mean_difference": -0.0125, "mean_absolute_difference_as_percent_of_the_mean_size": 16.1, "mean_absolute_difference_in_changes_between_members_as_percent_of_their_mean_size": 73.5}, "LAK against r²SCAN": {"on_each_member's_sign": {"agree": 4, "disagree": 0}, "on_each_pair's_order": {"agree": 6, "disagree": 0}, "mean_difference": 0.198, "mean_absolute_difference_as_percent_of_the_mean_size": 13.7, "mean_absolute_difference_in_changes_between_members_as_percent_of_their_mean_size": 29.7}, "HSE06 against r²SCAN": {"on_each_member's_sign": {"agree": 4, "disagree": 0}, "on_each_pair's_order": {"agree": 4, "disagree": 1, "too_close_to_tell": 1}, "mean_difference": 0.128, "mean_absolute_difference_as_percent_of_the_mean_size": 12.0, "mean_absolute_difference_in_changes_between_members_as_percent_of_their_mean_size": 42.9}, "r²SCAN with spin–orbit coupling against r²SCAN": {"on_each_member's_sign": {"agree": 4, "disagree": 0}, "on_each_pair's_order": {"agree": 5, "disagree": 1}, "mean_difference": 0.183, "mean_absolute_difference_as_percent_of_the_mean_size": 38.4, "mean_absolute_difference_in_changes_between_members_as_percent_of_their_mean_size": 169.2}}}]}